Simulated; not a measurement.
{"formula": "SrNi2Ti2O7", "space_group": "Fmm2", "property": "Bader charges", "method": {"name": "r²SCAN+U (U = 2.4 eV on Ni and 1.4 eV on Ti), with Bader's analysis of the density", "program": "our DFT code", "known_error": "In our tests on over 100 crystals, our DFT code's and VASP's mean charges of an element differed by 0.01 e in the median, and by about 0.3 e at most, in perchlorates, where our DFT code's match a calculation with all the electrons."}, "notes": ["A Bader charge is not an oxidation state: in a salt it's usually smaller, and in an alloy it also counts how the atoms share the space.", "Our own script averages the atoms' charges, and gives any maximum of the density on a bond between two like atoms of a non-metal or metalloid to those atoms.", "The remaining notes are on the crystal's structure and ground state.", "In our tests on oxides of divalent Mn or Ni, the gap in r²SCAN with a U was mostly too narrow, by up to 1.8 eV.", "r²SCAN+U can choose the wrong magnetic order, or give one to a crystal that really has none."], "structure": {"cell": {"a": 5.697, "b": 16.204, "c": 5.732}, "sites": [["Sr", "4a", 0, 0, 0], ["Ni", "8b", 0.25, 0.25, 0.2183], ["Ti", "8c", 0, 0.1161, 0.5056], ["O", "4a", 0, 0, 0.4599], ["O", "8c", 0, 0.237, 0.466], ["O", "16e", 0.2455, 0.1174, 0.7187]], "relaxed_in": "r²SCAN+U (U = 2.4 eV on Ni and 1.4 eV on Ti)", "starting_structure": "a calculated one from the Alexandria database"}, "values": {"mean_charges_e": {"Sr": 1.65, "Ni": 1.31, "Ti": 2.35, "O": -1.28}, "mean_basin_volumes_Å3": {"Sr": 16.1, "Ni": 8.4, "Ti": 6.8, "O": 12.2}}, "ground_state": {"method": "r²SCAN+U", "program": "our DFT code", "energy_above_hull_meV_per_atom": 45, "magnetic_order": "antiferromagnetic"}, "notes_on_the_results": {"notes": ["The remaining notes are on the crystal's structure and ground state.", "The crystal's relaxation began in space group Imm2 with 12 atoms in the primitive cell, and didn't keep that symmetry."]}, "run_times": {"this_property": ["Our DFT code, r²SCAN+U single point with Bader charges (24 atoms, 160 k-points, spin-polarised): 93 s on 16 vCPUs (AMD EPYC)."]}}